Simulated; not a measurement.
{"formula": "KEuCu2F8", "space_group": "I422", "property": "band gap", "method": {"name": "HSE06, without phonons or spin–orbit coupling", "program": "dft", "known_error": "In our tests on 44 magnetic insulators of 3d metals, HSE06 missed the measured gap, mostly an edge of absorption, by 0.7 eV on average, and was usually too wide."}, "notes": ["The least direct gap is taken within one spin.", "Excitations within a partly filled d shell can absorb light far below this gap.", "HSE06 with spin–orbit coupling isn't set up here for magnets.", "Spin–orbit coupling, which is left out, splits a partly filled f shell, and may change this gap markedly.", "Coordinates of k are in the reciprocal axes of the conventional cell.", "The remaining notes are on the crystal's structure and ground state.", "r²SCAN puts Eu's filled 4f levels too high, which narrows the gap of a compound of divalent Eu or closes it, and its volume can be 5% too small. It also binds trivalent Eu too weakly, by about 0.6 eV for each Eu atom beyond its usual error, in our test against measurement.", "r²SCAN can choose the wrong magnetic order, or give one to a crystal that really has none."], "caution": "The crystal's structure or ground state is in some doubt; see the notes after the results.", "structure": {"cell": {"a": 5.669, "c": 10.39}, "sites": [["K", "2a", 0, 0, 0], ["Eu", "2b", 0, 0, 0.5], ["Cu", "4d", 0, 0.5, 0.25], ["F", "16k", 0.1475, 0.3091, 0.6252]], "relaxed_in": "r²SCAN", "starting_structure": "a calculated one, made by putting other elements into a structure from the Materials Project or the Crystallography Open Database and relaxing it with the learned potential PET-OMat"}, "values": {"band_gap_eV": 4.02, "gap_type": "indirect", "valence_top_at": "zone-boundary point k = (0.5, 0.5, 0)", "conduction_bottom_at": "zone-boundary point k = (0, 0, 1)", "least_direct_gap_eV": 4.07, "least_direct_gap_at": "zone-boundary point k = (0.5, 0.5, 0)", "band_gap_with_spin_orbit_eV": null}, "ground_state": {"method": "r²SCAN", "program": "dft", "energy_above_hull_meV_per_atom": 16, "band_gap_eV": 0.68, "magnetic_order": "ferromagnetic"}, "notes_on_the_results": {"notes": ["Both edges belong to the majority spin.", "The remaining notes are on the crystal's structure and ground state.", "Its Eu has a moment of about 6 μB, which marks it as trivalent, or nearly so. The real trivalent ion has no moment in its ground state, since its orbital moment, which is left out here, cancels its spin. r²SCAN also puts its one empty majority-spin 4f level at or just above the Fermi level, which closes any real gap or makes it far too narrow."]}, "run_times": {"this_property": ["HSE06 single point with band energies (12 atoms, 75 k-points, bands at 4 k-points, spin-polarised): 36 s on 16 vCPUs (AMD EPYC)."]}}